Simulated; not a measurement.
{"formula": "VTeO4", "space_group": "P2_1/c", "property": "phonon spectrum", "method": {"name": "harmonic phonons by finite displacements in r²SCAN+U+rVV10", "program": "The DFT code for the forces and phonopy 4.13 for the interpolation, with our own scripts for the force constants and sums", "known_error": "In our tests of r²SCAN on magnetic insulators, mostly with a U, the highest optical frequency at Γ, without any longitudinal shift, was typically 1% from the measured one and at worst 35% (17 crystals), and the entropy, which lacks the spins' part, up to 22% too low (4)."}, "notes": ["The force constants are from frozen waves at 8 distinct wavevectors, on a superlattice that is at least 8 Å across.", "The LO–TO splitting is from Born charges and ε∞ found by perturbation theory with PBEsol+U, on the crystal as relaxed in PBEsol+U, with a U of 2.4 eV on V, so the longitudinal modes and the highest frequency are less sure than the rest.", "The optical frequencies at Γ are without the shift of the longitudinal modes.", "The sums over the modes are given whether or not the crystal survives to each temperature, and leave out anharmonicity, thermal expansion and the spins' part.", "An instability between the calculated wavevectors could be missed, as could a weak one to a uniform strain.", "The Debye temperature is that of a Debye spectrum with the same mean frequency, and can lie far from the usual one, which rests on the sound waves.", "The dispersion's lines are in the reciprocal axes of the conventional cell, and run from Γ up to the wave that doubles the primitive cell. A point with * is interpolated, which is least sure for the lowest branches, and can make a real mode imaginary. At ζ = 0 the longitudinal modes have their shift for that direction. On a superlattice under 10 Å across, a low mode with * can be off by half or more, as one was in our test of HfVGe. Here the interpolation may well make the lowest modes too soft.", "Wavevectors q are in the reciprocal axes of the conventional cell.", "The values leave out spin–orbit coupling.", "The remaining notes are on the crystal's structure and ground state.", "A real form can lie above another if it is made at high pressure or temperature. DFT can also misrank two forms, as r²SCAN puts rutile above anatase, and hcp Co above bcc.", "r²SCAN+U+rVV10 can choose the wrong magnetic order, or give one to a crystal that really has none.", "A U can give moments to a compound with one d electron that really has none, as it does the metal SrVO₃, and VO₂, whose ions really pair."], "caution": "Some of these results are doubtful; see the notes after them.", "structure": {"cell": {"a": 4.27, "b": 13.406, "c": 5.423, "beta": 91.14}, "sites": [["V", "4e", 0.1684, 0.1597, 0.1642], ["Te", "4e", 0.4538, 0.6096, 0.8558], ["O", "4e", 0.2118, 0.6638, 0.3266], ["O", "4e", 0.2465, 0.0797, 0.8762], ["O", "4e", 0.2939, 0.2223, 0.4835], ["O", "4e", 0.3169, 0.0466, 0.3704]], "relaxed_in": "r²SCAN+U+rVV10 (U = 1 eV on V)", "starting_structure": "a measured one from the Crystallography Open Database"}, "values": {"has_imaginary_modes": false, "highest_frequency_cm-1": 1014, "optical_frequencies_at_gamma_cm-1": [60, 67, 75, 85, 88, 110, 117, 143, 156, 159, 172, 174, 188, 191, 192, 196, 206, 208, 212, 218, 220, 224, 229, 232, 247, 262, 262, 273, 278, 305, 306, 320, 320, 337, 345, 345, 349, 380, 381, 400, 401, 442, 464, 480, 489, 493, 493, 498, 514, 525, 558, 584, 592, 605, 615, 647, 665, 671, 693, 727, 745, 751, 754, 758, 765, 902, 903, 913, 915], "highest_longitudinal_frequency_at_gamma_cm-1": 990, "frequencies_at_zone_boundary_cm-1": {"q = (0, 1/2, 0)": [29, 29, 40, 40, 65, 65, 90, 90, 102, 102, 166, 166, 170, 170, 183, 183, 192, 192, 196, 196, 215, 215, 220, 220, 227, 227, 243, 243, 261, 261, 279, 279, 301, 301, 323, 323, 342, 342, 347, 347, 380, 380, 401, 401, 468, 468, 487, 487, 492, 492, 518, 518, 566, 566, 593, 593, 632, 632, 666, 666, 688, 688, 742, 742, 753, 753, 762, 762, 903, 903, 914, 914], "q = (1/2, 0, 0)": [60, 65, 72, 84, 88, 90, 96, 99, 102, 114, 116, 131, 138, 139, 158, 164, 173, 177, 180, 185, 186, 200, 203, 207, 233, 235, 242, 244, 258, 261, 277, 279, 293, 298, 306, 320, 327, 335, 350, 356, 372, 381, 393, 403, 444, 474, 478, 490, 494, 499, 505, 511, 524, 539, 560, 578, 584, 585, 644, 654, 659, 670, 688, 694, 771, 773, 779, 781, 969, 977, 995, 1014], "q = (1/2, 1/2, 1/2)": [65, 65, 78, 78, 80, 80, 91, 91, 97, 97, 146, 146, 152, 152, 169, 169, 195, 195, 199, 199, 219, 219, 224, 224, 234, 234, 245, 245, 257, 257, 262, 262, 292, 292, 305, 305, 313, 313, 319, 319, 386, 386, 391, 391, 465, 465, 493, 493, 504, 504, 512, 512, 520, 520, 577, 577, 609, 609, 650, 650, 674, 674, 701, 701, 761, 761, 771, 771, 977, 977, 977, 977], "q = (1/2, 0, 1/2)": [68, 68, 72, 72, 80, 80, 87, 87, 104, 104, 148, 148, 149, 149, 170, 170, 194, 194, 198, 198, 218, 218, 226, 226, 236, 236, 242, 242, 257, 257, 263, 263, 290, 290, 307, 307, 312, 312, 320, 320, 382, 382, 396, 396, 464, 464, 493, 493, 503, 503, 508, 508, 530, 530, 568, 568, 611, 611, 658, 658, 666, 666, 703, 703, 760, 760, 771, 771, 976, 976, 979, 979], "q = (1/2, 1/2, 0)": [69, 69, 74, 74, 89, 89, 94, 94, 112, 112, 119, 119, 139, 139, 164, 164, 176, 176, 185, 185, 193, 193, 199, 199, 233, 233, 251, 251, 257, 257, 277, 277, 299, 299, 312, 312, 330, 330, 354, 354, 373, 373, 402, 402, 464, 464, 486, 486, 496, 496, 510, 510, 521, 521, 568, 568, 586, 586, 647, 647, 667, 667, 691, 691, 772, 772, 780, 780, 972, 972, 1005, 1005], "q = (0, 0, 1/2)": [75, 75, 88, 88, 98, 98, 111, 111, 115, 115, 153, 153, 157, 157, 164, 164, 186, 186, 212, 212, 213, 213, 220, 220, 256, 256, 265, 265, 270, 270, 290, 290, 294, 294, 309, 309, 322, 322, 330, 330, 382, 382, 395, 395, 457, 457, 493, 493, 502, 502, 510, 510, 541, 541, 572, 572, 630, 630, 665, 665, 683, 683, 711, 711, 783, 783, 799, 799, 905, 905, 906, 906], "q = (0, 1/2, 1/2)": [75, 75, 94, 94, 97, 97, 110, 110, 113, 113, 151, 151, 160, 160, 160, 160, 187, 187, 210, 210, 213, 213, 221, 221, 258, 258, 261, 261, 276, 276, 282, 282, 298, 298, 310, 310, 321, 321, 329, 329, 386, 386, 390, 390, 458, 458, 489, 489, 503, 503, 517, 517, 530, 530, 578, 578, 638, 638, 653, 653, 689, 689, 709, 709, 783, 783, 799, 799, 905, 905, 906, 906]}, "dispersion_cm-1": {"(ζ, 0, 0)": {"ζ = 0": [0, 0, 0, 60, 67, 75, 85, 88, 110, 118, 143, 156, 159, 174, 175, 188, 191, 192, 195, 206, 208, 212, 218, 220, 224, 229, 232, 248, 262, 262, 275, 278, 305, 306, 319, 320, 337, 345, 347, 349, 381, 390, 400, 401, 442, 475, 480, 493, 493, 496, 498, 514, 525, 560, 584, 592, 605, 617, 647, 665, 671, 694, 727, 745, 754, 758, 765, 780, 902, 903, 913, 990], "ζ = 1/4*": [37, 45, 57, 67, 72, 80, 84, 94, 110, 115, 133, 147, 149, 150, 166, 168, 173, 181, 195, 199, 203, 207, 209, 213, 234, 235, 244, 244, 255, 261, 279, 288, 289, 304, 306, 307, 342, 343, 345, 352, 375, 385, 395, 404, 444, 474, 479, 491, 494, 497, 503, 512, 525, 554, 568, 587, 588, 593, 645, 660, 666, 671, 702, 710, 768, 771, 774, 781, 938, 947, 966, 1002], "ζ = 1/2": [60, 65, 72, 84, 88, 90, 96, 99, 102, 114, 116, 131, 138, 139, 158, 164, 173, 177, 180, 185, 186, 200, 203, 207, 233, 235, 242, 244, 258, 261, 277, 279, 293, 298, 306, 320, 327, 335, 350, 356, 372, 381, 393, 403, 444, 474, 478, 490, 494, 499, 505, 511, 524, 539, 560, 578, 584, 585, 644, 654, 659, 670, 688, 694, 771, 773, 779, 781, 969, 977, 995, 1014]}, "(0, ζ, 0)": {"ζ = 0": [0, 0, 0, 60, 67, 76, 86, 88, 110, 117, 143, 159, 172, 174, 185, 188, 192, 193, 195, 206, 208, 212, 218, 223, 229, 232, 235, 247, 262, 262, 273, 278, 305, 306, 319, 321, 339, 345, 345, 349, 380, 381, 400, 401, 464, 476, 480, 489, 493, 493, 514, 523, 558, 570, 584, 605, 615, 647, 665, 665, 671, 693, 736, 745, 751, 755, 758, 765, 902, 903, 913, 915], "ζ = 1/4*": [15, 21, 26, 53, 58, 83, 84, 92, 101, 110, 154, 162, 172, 173, 184, 186, 191, 194, 196, 198, 213, 215, 218, 223, 228, 228, 239, 246, 261, 261, 275, 279, 302, 304, 321, 322, 340, 344, 346, 349, 380, 381, 401, 401, 465, 473, 483, 489, 492, 493, 515, 522, 560, 569, 587, 599, 622, 641, 666, 666, 677, 692, 738, 744, 752, 754, 760, 764, 902, 903, 913, 915], "ζ = 1/2": [29, 29, 40, 40, 65, 65, 90, 90, 102, 102, 166, 166, 170, 170, 183, 183, 192, 192, 196, 196, 215, 215, 220, 220, 227, 227, 243, 243, 261, 261, 279, 279, 301, 301, 323, 323, 342, 342, 347, 347, 380, 380, 401, 401, 468, 468, 487, 487, 492, 492, 518, 518, 566, 566, 593, 593, 632, 632, 666, 666, 688, 688, 742, 742, 753, 753, 762, 762, 903, 903, 914, 914]}, "(0, 0, ζ)": {"ζ = 0": [0, 0, 0, 60, 67, 75, 85, 88, 110, 118, 143, 156, 159, 174, 180, 191, 191, 192, 195, 206, 212, 214, 218, 220, 224, 229, 232, 248, 262, 262, 276, 278, 305, 306, 319, 320, 337, 345, 346, 349, 381, 391, 400, 401, 442, 467, 480, 493, 493, 498, 502, 514, 525, 584, 592, 605, 612, 639, 647, 665, 671, 697, 727, 745, 754, 758, 765, 809, 902, 903, 913, 915], "ζ = 1/4*": [43, 46, 75, 82, 86, 93, 97, 99, 107, 117, 144, 153, 159, 166, 173, 173, 189, 192, 197, 210, 210, 214, 220, 221, 236, 240, 245, 259, 266, 276, 278, 280, 306, 308, 312, 321, 322, 334, 335, 339, 388, 389, 392, 399, 446, 456, 486, 493, 496, 502, 516, 519, 528, 567, 573, 580, 624, 634, 651, 673, 682, 700, 705, 720, 771, 776, 783, 807, 903, 903, 910, 912], "ζ = 1/2": [75, 75, 88, 88, 98, 98, 111, 111, 115, 115, 153, 153, 157, 157, 164, 164, 186, 186, 212, 212, 213, 213, 220, 220, 256, 256, 265, 265, 270, 270, 290, 290, 294, 294, 309, 309, 322, 322, 330, 330, 382, 382, 395, 395, 457, 457, 493, 493, 502, 502, 510, 510, 541, 541, 572, 572, 630, 630, 665, 665, 683, 683, 711, 711, 783, 783, 799, 799, 905, 905, 906, 906]}}, "density_of_states": {"bin_width_cm-1": 100, "percent_of_modes": [10, 17, 20, 13, 7, 11, 8, 7, 0, 5, 0]}, "mean_frequency_cm-1": 387, "mean_frequency_by_element_cm-1": {"V": 357, "Te": 177, "O": 447}, "debye_temperature_of_the_mean_frequency_K": 743, "widest_gap_cm-1": 80, "branch_groups": [{"branches": 40, "range_cm-1": [0, 357], "kinetic_energy_percent": {"O": 55, "Te": 27, "V": 18}}, {"branches": 4, "range_cm-1": [372, 414], "kinetic_energy_percent": {"O": 52, "V": 41}}, {"branches": 20, "range_cm-1": [442, 745], "kinetic_energy_percent": {"O": 86, "V": 11}}, {"branches": 4, "range_cm-1": [751, 822], "kinetic_energy_percent": {"O": 92}}, {"branches": 4, "range_cm-1": [902, 1014], "kinetic_energy_percent": {"O": 77, "V": 23}}], "zero_point_energy_meV_per_atom": 72.0, "vibrational_free_energy_meV_per_atom": {"50 K": 72, "100 K": 70, "200 K": 61, "298 K": 44, "600 K": -42, "1000 K": -210}, "vibrational_entropy_J_per_K_mol_atoms": {"50 K": 1.6, "100 K": 5.2, "200 K": 12.9, "298 K": 19.5, "600 K": 34.1, "1000 K": 46.1}, "isochoric_heat_capacity_J_per_K_mol_atoms": {"50 K": 3.1, "100 K": 7.8, "200 K": 14.5, "298 K": 18.3, "600 K": 22.7, "1000 K": 24.1}, "isochoric_specific_heat_at_298_K_J_per_g_K": 0.454, "mean_on_site_force_constant_N_per_m": {"V": 539, "Te": 407, "O": 243}, "rms_displacement_along_one_axis_at_298_K_Å": null, "rms_displacement_along_one_axis_at_0_K_Å": null, "rms_displacement_by_axis_at_298_K_Å": null}, "ground_state": {"method": "r²SCAN+U+rVV10", "program": "dft", "energy_above_hull_meV_per_atom": 15, "magnetic_order": "ferromagnetic", "kind_of_order_is_decided_in_this_method": false}, "notes_on_the_results": {"notes": ["No mode is imaginary at the wavevectors that were calculated. Between them the interpolation dips to 26i cm⁻¹ in a few modes, which is probably its own error. Calculated directly at q = (1/6, 1/3, 0), where it gave 20i, the lowest mode is 31 cm⁻¹.", "The zone's boundary is listed only where a wave doubles the cell. The softest mode there has 50% of its kinetic energy on Te, 27% on O and 23% on V, and moves the atoms mostly along a.", "The displacements are unsettled and may be far off, and the sums at 50 to 200 K are less sure than the rest, since they rest on the longest waves, which the interpolation makes too soft.", "The forces are those of its calculated ferromagnetic order at 0 K.", "The remaining notes are on the crystal's structure and ground state.", "The crystal lies 15 meV per atom above another structure of this formula, one from the Materials Project in space group P2_1/c too but with its atoms arranged differently.", "The magnetic order is undecided, since the lowest states are too close to rank with confidence.", "The gap depends on the order: in r²SCAN+U+rVV10 and on the same k-points, another state, with opposed spins and no net moment, has a gap that is 0.13 eV wider."]}, "run_times": {"this_property": ["r²SCAN+U+rVV10 single point, 200 runs (spin-polarised): from 27 s (24 atoms, 96 k-points) to 5.5 min (144 atoms, 12 k-points) on 16 vCPUs (AMD EPYC), summing to 6.2 h.", "PBEsol+U single point, 4 runs (24 atoms, spin-polarised): from 15 s (18 k-points, light settings) to 26 s (36 k-points) on 4 vCPUs (AMD EPYC), summing to 78 s.", "PBEsol+U search for the lowest filling of the orbitals, 2 runs (24 atoms, spin-polarised, light settings): 14 s (10 k-points) and 46 s (12 k-points) on 4 vCPUs (AMD EPYC).", "PBEsol+U relaxation, 2 runs (24 atoms, spin-polarised): 18 s (120 k-points, 2 steps) and 32 s (36 k-points, 11 steps) on 16 vCPUs (AMD EPYC).", "PBEsol+U single point with band energies, 3 runs (24 atoms, 120 k-points, spin-polarised): from 17 s (bands at 20 k-points) to 26 s (bands at 81 k-points) on 16 vCPUs (AMD EPYC), summing to 67 s.", "PBEsol+U DFPT permittivity and Born charges with their ground state (24 atoms, 60 k-points, further k-points of its own for the field's response, spin-polarised): 80 s on 16 vCPUs (AMD EPYC).", "phonopy, phonon spectrum and thermal properties from given force constants (24 atoms): 10 s on 4 vCPUs (AMD EPYC).", "phonopy, phonon density of states from given force constants (24 atoms): 4 s on 4 vCPUs (AMD EPYC).", "phonopy, phonon dispersion from given force constants (24 atoms): 2 s on 4 vCPUs (AMD EPYC).", "Together these used 100 vCPU-hours."]}}